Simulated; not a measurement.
{"formula": "CaSeO3", "space_group": "Pnma", "property": "phonon spectrum", "method": {"name": "harmonic phonons by finite displacements in r²SCAN", "program": "The DFT code for the forces and phonopy 4.13 for the interpolation, with our own scripts for the force constants and sums", "known_error": "In our tests of r²SCAN on insulators without moments, the highest optical frequency at Γ, without any longitudinal shift, was typically 1.3% from the measured one (91 crystals) and the entropy at 298 K 1.2% (62), with nine in ten within about 6 and 4%, but one soft polar mode was 30% too low."}, "notes": ["The force constants are from frozen waves at 8 distinct wavevectors, on a superlattice that is at least 10 Å across.", "The LO–TO splitting is from Born charges and ε∞ found by perturbation theory with r²SCAN.", "The optical frequencies at Γ are without the shift of the longitudinal modes.", "The sums over the modes are given whether or not the crystal survives to each temperature, and leave out anharmonicity and thermal expansion.", "An instability between the calculated wavevectors could be missed, as could a weak one to a uniform strain.", "The Debye temperature is that of a Debye spectrum with the same mean frequency, and can lie far from the usual one, which rests on the sound waves.", "The dispersion's lines are in the reciprocal axes of the conventional cell, and run from Γ up to the wave that doubles the primitive cell. A point with * is interpolated, which is least sure for the lowest branches, and can make a real mode imaginary. At ζ = 0 the longitudinal modes have their shift for that direction.", "Wavevectors q are in the reciprocal axes of the conventional cell.", "The remaining notes are on the crystal's structure and ground state.", "The gap in r²SCAN is typically 20 to 30% too narrow, by our tests."], "caution": "The crystal's structure or ground state is in some doubt; see the notes after the results.", "structure": {"cell": {"a": 6.44, "b": 8.346, "c": 5.362}, "sites": [["Ca", "4a", 0, 0, 0], ["Se", "4c", 0.0287, 0.25, 0.4834], ["O", "4c", 0.0794, 0.25, 0.796], ["O", "8d", 0.1724, 0.0923, 0.3731]], "relaxed_in": "r²SCAN", "starting_structure": "a calculated one from the Alexandria database"}, "values": {"has_imaginary_modes": false, "highest_frequency_cm-1": 821, "optical_frequencies_at_gamma_cm-1": [84, 86, 99, 99, 111, 123, 127, 128, 134, 146, 149, 157, 164, 174, 179, 184, 205, 212, 219, 224, 227, 230, 232, 236, 237, 238, 246, 276, 279, 286, 287, 288, 336, 349, 363, 369, 379, 396, 399, 406, 407, 436, 439, 462, 475, 678, 689, 690, 696, 707, 712, 715, 769, 780, 788, 788, 800], "highest_longitudinal_frequency_at_gamma_cm-1": 821, "frequencies_at_zone_boundary_cm-1": {"q = (0, 1/2, 0)": [47, 47, 80, 80, 95, 95, 105, 105, 116, 116, 121, 121, 161, 161, 175, 175, 181, 181, 193, 193, 210, 210, 216, 216, 221, 221, 228, 228, 267, 267, 277, 277, 301, 301, 312, 312, 366, 366, 366, 366, 398, 398, 420, 420, 437, 437, 467, 467, 689, 689, 704, 704, 710, 710, 774, 774, 790, 790, 794, 794], "q = (1/2, 0, 0)": [59, 59, 69, 69, 99, 99, 110, 110, 130, 130, 140, 140, 143, 143, 179, 179, 185, 185, 192, 192, 195, 195, 208, 208, 231, 231, 237, 237, 244, 244, 275, 275, 295, 295, 321, 321, 350, 350, 375, 375, 402, 402, 406, 406, 448, 448, 493, 493, 683, 683, 701, 701, 715, 715, 730, 730, 784, 784, 810, 810], "q = (1/2, 0, 1/2)": [71, 71, 96, 96, 109, 109, 112, 112, 121, 121, 123, 123, 147, 147, 150, 150, 154, 154, 159, 159, 212, 212, 218, 218, 248, 248, 249, 249, 259, 259, 265, 265, 292, 292, 297, 297, 345, 345, 389, 389, 401, 401, 424, 424, 448, 448, 454, 454, 703, 703, 706, 706, 709, 709, 739, 739, 790, 790, 808, 808], "q = (0, 1/2, 1/2)": [73, 73, 82, 82, 96, 96, 119, 119, 126, 126, 126, 126, 164, 164, 174, 174, 174, 174, 189, 189, 200, 200, 214, 214, 224, 224, 226, 226, 257, 257, 258, 258, 288, 288, 289, 289, 360, 360, 373, 373, 402, 402, 425, 425, 452, 452, 453, 453, 688, 688, 705, 705, 744, 744, 746, 746, 792, 792, 799, 799], "q = (0, 0, 1/2)": [77, 77, 77, 77, 104, 104, 109, 109, 126, 126, 137, 137, 143, 143, 153, 153, 185, 185, 189, 189, 200, 200, 204, 204, 226, 226, 247, 247, 250, 250, 281, 281, 283, 283, 287, 287, 348, 348, 386, 386, 400, 400, 424, 424, 452, 452, 453, 453, 684, 684, 711, 711, 726, 726, 759, 759, 791, 791, 800, 800], "q = (1/2, 1/2, 0)": [85, 85, 85, 85, 103, 103, 103, 103, 132, 132, 132, 132, 164, 164, 164, 164, 182, 182, 182, 182, 204, 204, 204, 204, 224, 224, 224, 224, 257, 257, 257, 257, 320, 320, 320, 320, 363, 363, 363, 363, 404, 404, 404, 404, 464, 464, 464, 464, 700, 700, 700, 700, 720, 720, 720, 720, 798, 798, 798, 798], "q = (1/2, 1/2, 1/2)": [96, 96, 96, 96, 99, 99, 99, 99, 127, 127, 127, 127, 144, 144, 144, 144, 175, 175, 175, 175, 200, 200, 200, 200, 247, 247, 247, 247, 264, 264, 264, 264, 292, 292, 292, 292, 367, 367, 367, 367, 413, 413, 413, 413, 452, 452, 452, 452, 697, 697, 697, 697, 731, 731, 731, 731, 800, 800, 800, 800]}, "dispersion_cm-1": {"(ζ, 0, 0)": {"ζ = 0": [0, 0, 0, 84, 86, 99, 100, 111, 123, 127, 128, 134, 146, 149, 157, 164, 179, 184, 199, 205, 212, 219, 227, 230, 232, 236, 237, 238, 241, 246, 279, 285, 286, 287, 288, 336, 349, 365, 369, 379, 396, 399, 406, 407, 436, 462, 475, 505, 678, 689, 690, 696, 707, 712, 718, 769, 780, 788, 800, 821], "ζ = 1/4*": [31, 37, 63, 81, 87, 92, 106, 111, 121, 128, 137, 146, 147, 154, 155, 161, 183, 184, 191, 201, 212, 213, 218, 221, 227, 235, 237, 237, 241, 245, 272, 282, 290, 291, 305, 332, 349, 357, 372, 378, 399, 401, 404, 408, 439, 456, 482, 502, 679, 686, 697, 702, 705, 713, 717, 757, 781, 787, 803, 817], "ζ = 1/2": [59, 59, 69, 69, 99, 99, 110, 110, 130, 130, 140, 140, 143, 143, 179, 179, 185, 185, 192, 192, 195, 195, 208, 208, 231, 231, 237, 237, 244, 244, 275, 275, 295, 295, 321, 321, 350, 350, 375, 375, 402, 402, 406, 406, 448, 448, 493, 493, 683, 683, 701, 701, 715, 715, 730, 730, 784, 784, 810, 810]}, "(0, ζ, 0)": {"ζ = 0": [0, 0, 0, 86, 88, 99, 99, 111, 123, 127, 128, 134, 146, 149, 164, 172, 174, 179, 184, 205, 212, 219, 224, 227, 230, 232, 236, 237, 246, 263, 276, 279, 287, 288, 311, 336, 349, 363, 369, 379, 396, 399, 406, 431, 436, 439, 462, 475, 689, 690, 696, 707, 712, 715, 769, 780, 788, 788, 793, 800], "ζ = 1/4*": [24, 41, 49, 77, 97, 101, 106, 112, 116, 119, 121, 136, 144, 152, 170, 173, 178, 185, 192, 204, 209, 210, 217, 222, 225, 228, 228, 236, 262, 264, 271, 285, 289, 293, 308, 330, 355, 364, 368, 375, 397, 399, 411, 428, 436, 439, 463, 472, 689, 689, 699, 708, 710, 713, 771, 778, 788, 790, 792, 798], "ζ = 1/2": [47, 47, 80, 80, 95, 95, 105, 105, 116, 116, 121, 121, 161, 161, 175, 175, 181, 181, 193, 193, 210, 210, 216, 216, 221, 221, 228, 228, 267, 267, 277, 277, 301, 301, 312, 312, 366, 366, 366, 366, 398, 398, 420, 420, 437, 437, 467, 467, 689, 689, 704, 704, 710, 710, 774, 774, 790, 790, 794, 794]}, "(0, 0, ζ)": {"ζ = 0": [0, 0, 0, 84, 86, 99, 100, 111, 123, 127, 128, 134, 146, 149, 157, 164, 174, 179, 184, 205, 212, 224, 226, 230, 232, 236, 237, 238, 246, 262, 276, 279, 286, 287, 317, 336, 363, 363, 369, 379, 396, 399, 406, 407, 436, 439, 473, 475, 678, 689, 690, 707, 712, 715, 769, 780, 788, 788, 793, 807], "ζ = 1/4*": [45, 60, 81, 88, 97, 106, 106, 116, 118, 121, 125, 127, 137, 146, 156, 158, 172, 176, 189, 194, 202, 219, 223, 226, 229, 232, 239, 244, 250, 257, 275, 277, 286, 287, 299, 310, 353, 354, 381, 382, 398, 400, 415, 419, 442, 443, 466, 467, 680, 688, 699, 709, 709, 733, 755, 776, 789, 792, 793, 805], "ζ = 1/2": [77, 77, 77, 77, 104, 104, 109, 109, 126, 126, 137, 137, 143, 143, 153, 153, 185, 185, 189, 189, 200, 200, 204, 204, 226, 226, 247, 247, 250, 250, 281, 281, 283, 283, 287, 287, 348, 348, 386, 386, 400, 400, 424, 424, 452, 452, 453, 453, 684, 684, 711, 711, 726, 726, 759, 759, 791, 791, 800, 800]}}, "density_of_states": {"bin_width_cm-1": 50, "percent_of_modes": [1, 8, 13, 12, 13, 10, 3, 7, 8, 5, 0, 0, 0, 4, 8, 6, 2]}, "mean_frequency_cm-1": 340, "mean_frequency_by_element_cm-1": {"Ca": 209, "Se": 255, "O": 412}, "debye_temperature_of_the_mean_frequency_K": 653, "widest_gap_cm-1": 173, "branch_groups": [{"branches": 36, "range_cm-1": [0, 336], "kinetic_energy_percent": {"O": 43, "Ca": 32, "Se": 25}}, {"branches": 4, "range_cm-1": [345, 389], "kinetic_energy_percent": {"O": 89}}, {"branches": 8, "range_cm-1": [396, 505], "kinetic_energy_percent": {"O": 89}}, {"branches": 12, "range_cm-1": [678, 821], "kinetic_energy_percent": {"O": 83, "Se": 16}}], "zero_point_energy_meV_per_atom": 63.3, "vibrational_free_energy_meV_per_atom": {"50 K": 63, "100 K": 61, "200 K": 50, "298 K": 32, "600 K": -62, "1000 K": -242}, "vibrational_entropy_J_per_K_mol_atoms": {"50 K": 1.6, "100 K": 5.9, "200 K": 14.7, "298 K": 21.8, "600 K": 36.8, "1000 K": 49.0}, "isochoric_heat_capacity_J_per_K_mol_atoms": {"50 K": 3.6, "100 K": 9.3, "200 K": 16.0, "298 K": 19.4, "600 K": 23.2, "1000 K": 24.3}, "isochoric_specific_heat_at_298_K_J_per_g_K": 0.582, "mean_on_site_force_constant_N_per_m": {"Ca": 118, "Se": 555, "O": 210}, "rms_displacement_along_one_axis_at_298_K_Å": {"Ca": 0.093, "Se": 0.086, "O": 0.105}, "rms_displacement_along_one_axis_at_0_K_Å": {"Ca": 0.049, "Se": 0.039, "O": 0.062}, "rms_displacement_by_axis_at_298_K_Å": {"Ca": {"a": 0.097, "b": 0.091, "c": 0.092}, "Se": {"a": 0.083, "b": 0.093, "c": 0.081}, "O": {"a": 0.113, "b": 0.103, "c": 0.099}}}, "ground_state": {"method": "r²SCAN", "program": "dft", "energy_above_hull_meV_per_atom": 22, "magnetic_order": "none"}, "notes_on_the_results": {"notes": ["The zone's boundary is listed only where a wave doubles the cell. The softest mode there has 44% of its kinetic energy on Se, 28% on Ca and 28% on O, and moves the atoms mostly along a.", "The remaining notes are on the crystal's structure and ground state.", "The crystal lies 22 meV per atom above another structure of this formula, one from the Materials Project in space group P2_1/c."]}, "run_times": {"this_property": ["r²SCAN single point (20 atoms, 64 k-points): 21 s on 4 vCPUs (Intel Xeon).", "r²SCAN single point, 80 runs: from 7 s (20 atoms, 64 k-points) to 57 s (40 atoms, 32 k-points) on 16 vCPUs, summing to 38 min.", "r²SCAN DFPT permittivity and Born charges with their ground state (20 atoms, 36 k-points, further k-points of its own for the field's response): 20 s on 16 vCPUs (Intel Xeon).", "phonopy, phonon spectrum and thermal properties from given force constants (20 atoms): 4 s on 4 vCPUs (AMD EPYC).", "phonopy, phonon density of states from given force constants (20 atoms): 3 s on 4 vCPUs (AMD EPYC).", "phonopy, phonon dispersion from given force constants (20 atoms): 2 s on 4 vCPUs (AMD EPYC).", "Together these used 10 vCPU-hours."]}}